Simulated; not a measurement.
{"step": "SiCl4* → SiCl3* + Cl*", "covered_by": "PF3*, 5 in the cell, or 4.0 a nm²", "face": "tetragonal MoSi₂(112)", "about": "Part of a network of reactions for the thermal atomic layer deposition of MoSi2 on itself. The slab was cut from the crystal at rev-vdW-DF2's lattice (a = 3.215, c = 7.867 Å), and is 8.3 Å thick, with its lowest 57% of atoms held and Si outermost. In rev-vdW-DF2 it had the lowest surface energy of 19 endings of 9 low-index faces that aren't polar, each in its smallest cell, at chemical potentials midway between those of the film's equilibria with its two neighbouring solids. In rev-vdW-DF2's tests of this slab with Cl, CO and an adatom, a finer k-mesh than the energies' moved an energy of adsorption by up to 0.02 eV (1.8%), a wider cell (where the site was the same) by 0.03 eV (2.3%), and more held layers by 0.09 eV (7.4%), where the percentages are of those energies' mean size. Its outer atoms shift off their symmetric places, in patterns that lie within 0.02 eV a cell of one another. The film is taken to be this form of the crystal, though it may grow in another, or be amorphous.", "method": "Plane-wave PAW DFT in our DFT code. rev-vdW-DF2 made the structures and vibrations, from starts that learned potentials proposed, and r²SCAN+rVV10, optB88-vdW and RPBE are single points on those structures. optB88-vdW is close kin to rev-vdW-DF2, so their agreement shows little. RPBE has no dispersion, so it binds large fragments too weakly, to the slab and to each other. A star marks what is adsorbed. Energies are electronic, with no zero-point energy unless they say so. PET-MAD ran with D3 dispersion. The slab is Mo24Si60, with its lowest 48 atoms held, in a cell of 1.24 nm² by 30 Å, with a dipole correction. Its k-mesh is 2×2 shifted for structures and 3×3 for energies, which are extrapolated from a Gaussian smearing of 0.2 eV. Each energy had a search for lower electronic states. rev-vdW-DF2's also tested for a magnet, and the other methods have spin only where it found one. In a bond or a structure the slab's atoms are marked (s) and the layer's (l), and z is from the slab's highest atom under the layer alone. Atoms count as bonded within 1.22 times the sum of their covalent radii plus 0.1 Å, and hollows of different stacking aren't told apart. Wavenumbers are with the slab held still, so by the reduced mass the stretch of a bond to one of its atoms is too low, by up to about half where that atom is much the lighter. The layer is held still too, so the stretch of a heavy atom's bond to one of its light atoms can be several times too low. The layer's copies are spectators, and whatever the equation names is added to them. Every structure has that same count, which stay whole on the slab but are arranged anew, and its energy is taken against the layer alone, as its own search arranged it, which needn't be the lowest way. What is added can squeeze the spectators into the rest of a small cell, which can cost more than on a wide face at this coverage. Only a metal atom that is added, bare or in a complex, may bond to spectators, and not if one of its ligands is their like. Any other bond to one counts as another species, and so as another step. Whether such a layer would form, or last at a process's temperature, isn't tested here. Each reactant and product is at its lowest found, in a cell of its own with the whole layer. But SiCl4* was sought by landing the free molecule, so a lower form may lie behind a barrier. A path may pass through such a form, and the values still count from the given one.", "the_layer_alone_in_rev-vdW-DF2": {"copies_by_their_bonds": {"P to 1 Si": 3, "P to 1 Mo and 1 Si": 2}}, "search": "The learned potential PET-MAD began 18 scans and 40 guesses with the bonds half made, tried tops in 80 further arrangements of the spectators, and refined the lowest.", "known_errors": ["Against 15 barriers of small molecules on Ru, Rh, Ir and NiAl, derived from measurements (three are those of functionals that match molecular beams, one of them RPBE), the mean absolute error was 0.41 eV (46% of the mean size) in rev-vdW-DF2, 0.50 (55%) in r²SCAN+rVV10, 0.35 (39%) in optB88-vdW and 0.16 (18%) in RPBE. On average rev-vdW-DF2 put the 7 from the gas 0.56 eV (77%) too low, the 5 splittings on the surface 0.29 eV (31%) too low and the 3 recombinations 0.28 eV (22%) too high. In rev-vdW-DF2, 29 differences between them of over 0.2 eV (0.87 on average) were 58% off, and 86% had the right sign. So rev-vdW-DF2 missed our pass mark (0.2 eV and 25%, with differences under 50% off and 85% right in sign). RPBE met it. Trends between faces are barely tested. No measured case had a halogen, a precursor or a large ligand, or was on Mo or a silicide.", "That check is of clean faces. Among spectators only two values were checked, water's binding among O on Ru and CO's barrier to burning among O on Rh (with 0.44 of a layer, against the measured 0.5), and the mean absolute error was 0.18 eV (20% of the mean size) in rev-vdW-DF2, 0.33 (37%) in r²SCAN+rVV10, 0.18 (21%) in optB88-vdW and 0.27 (30%) in RPBE. These are too few for a pass.", "A lower arrangement may exist. A fragment that is no step's reactant has seldom had such a start.", "Of 161 random states and tops on covered faces, a search twice as long from another seed found one lower by over 0.1 eV for 29 (18%), by 1.12 eV at most, and only a higher one for 25. It found one for 1 of the 2 that had none.", "In 14 random cases with no spin in the narrower cells, VASP's r²SCAN+rVV10 gave the saddles' heights over their two ends within 0.008 eV of this program's on average (1.0% of their mean size), and 0.04 eV at worst."], "outcome": "Its barrier is unknown, which doesn't show that the step is slow. At the top that was found, a spectator had reacted or been pushed off, or an atom of the slab had left its site. That may mean that the layer leaves it no room or reacts with it, or only that the search failed.", "doubts": ["Some of these results are doubtful; see the notes after them."], "notes_on_the_results": {"doubts": ["SiCl4*, with the layer, moves an atom of the slab by about 0.9 Å, so it doesn't simply lie on the face as that was cut.", "In rev-vdW-DF2 4 of 6 starts of SiCl4* didn't stay as they were. The lowest of those bonded to a spectator, or changed or pushed off one, 0.06 eV above the given state.", "Cl*, with the layer, moves an atom of the slab by about 1.34 Å, so it doesn't simply lie on the face as that was cut.", "In rev-vdW-DF2 3 of 5 starts of Cl* didn't stay as they were. The lowest of those bonded to a spectator, or changed or pushed off one, 0.13 eV above the given state."]}, "run_times": ["a search for a fragment's layers with the learned potential PET-MAD (112 atoms): 2,084 s on 16 vCPUs (AMD EPYC).", "anneals by molecular dynamics, and relaxations with a learned potential, and not DFT (104 atoms): 115 s on one shared H100.", "relaxations with a learned potential, and not DFT (104 atoms): 2 s on one shared H100.", "rev-vdW-DF2 relaxation of a slab in our DFT code, 4 runs (104 atoms): 227 to 426 s each on 16 vCPUs (AMD EPYC).", "rev-vdW-DF2 single point on a slab in our DFT code, with a search for lower electronic states, 4 runs (104 to 109 atoms): 39 to 449 s each on 16 vCPUs (AMD EPYC, Intel Xeon).", "a search for a fragment's poses with the learned potential PET-MAD (89 atoms): 481 s on 16 vCPUs (AMD EPYC).", "a search for a step's saddles with the learned potential PET-MAD, 2 runs (89 to 109 atoms): 1,391 to 3,449 s each on 16 vCPUs (AMD EPYC).", "a search for a fragment's poses among spectators with the learned potential PET-MAD (109 atoms): 1,135 s on 16 vCPUs (Intel Xeon).", "rev-vdW-DF2 search for a saddle and its ends in our DFT code, with the learned potential PET-MAD choosing the steps, 2 runs (109 atoms): 1,365 to 6,092 s each on 16 vCPUs (AMD EPYC, Intel Xeon).", "r²SCAN+rVV10 single point on a slab in our DFT code, with a search for lower electronic states, 2 runs (104 to 109 atoms): 151 to 157 s each on 16 vCPUs (AMD EPYC).", "optB88-vdW single point on a slab in our DFT code, with a search for lower electronic states, 2 runs (104 to 109 atoms): 56 to 62 s each on 16 vCPUs (AMD EPYC).", "RPBE single point on a slab in our DFT code, with a search for lower electronic states, 2 runs (104 to 109 atoms): 45 to 144 s each on 16 vCPUs (AMD EPYC, Intel Xeon).", "rev-vdW-DF2 relaxation of a held top in our DFT code, with the learned potential PET-MAD choosing the steps, 2 runs (109 atoms): 114 to 354 s each on 16 vCPUs (AMD EPYC).", "rev-vdW-DF2 force constants of an adsorbate by finite differences in our DFT code (109 atoms): 410 s on 16 vCPUs (AMD EPYC)."]}